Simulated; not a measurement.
{"formula": "NbVRh6", "space_group": "P4/mmm", "property": "electric field gradients and quadrupole couplings", "method": {"name": "r²SCAN", "program": "dft", "known_error": "In our tests on 74 crystals, 83 quadrupole couplings of various elements lay typically 10% from the measured ones, and within 25% four times in five, though small ones can be far off."}, "notes": ["The gradients are for atoms at rest. Vzz is the tensor's principal value of largest size. A coupling is the size of eQVzz/h, for the isotope's tabulated quadrupole moment Q (Stone, IAEA, INDC(NDS)-0833, 2021). A site's number counts its element's sites in the structure's order."], "caution": "Some of these results are doubtful; see the notes after them.", "structure": {"cell": {"a": 3.823, "c": 7.637}, "sites": [["Nb", "1a", 0, 0, 0], ["V", "1b", 0, 0, 0.5], ["Rh", "1c", 0.5, 0.5, 0], ["Rh", "1d", 0.5, 0.5, 0.5], ["Rh", "4i", 0, 0.5, 0.2572]], "relaxed_in": "r²SCAN", "starting_structure": "a calculated one from the Alexandria database"}, "values": {"sites": {"Nb": {"Vzz_1e21_V_per_m2": -0.11, "asymmetry": 0.0, "Vzz_axis": "along c", "isotope": "93Nb", "quadrupole_coupling_size_MHz": 0.844, "highest_NQR_line_MHz": 0.141}, "V": {"Vzz_1e21_V_per_m2": -0.16, "asymmetry": 0.0, "isotope": "51V", "quadrupole_coupling_size_MHz": 0.203, "highest_NQR_line_MHz": 0.043}, "Rh1": {"Vzz_1e21_V_per_m2": -3.61, "asymmetry": 0.0}, "Rh2": {"Vzz_1e21_V_per_m2": -2.35, "asymmetry": 0.0}, "Rh3": {"Vzz_1e21_V_per_m2": -2.78, "asymmetry": 0.01}}}, "ground_state": {"method": "r²SCAN", "program": "dft", "energy_above_hull_meV_per_atom": 14, "magnetic_order": "none"}, "notes_on_the_results": {"notes": ["At Nb, a coarser mesh of k-points changes the gradient by 16%.", "By Löwdin's projections, Nb's d orbitals hold 4.12 electrons, and dxy + dx²−y² − (dxz + dyz)/2 − dz² is 0.00, with z along the axis of Vzz. These counts move charge from anions to cations, so they compare only between sites with like neighbours, and to about 0.03 electron. A positive imbalance makes Vzz more positive, but uneven p orbitals, which aren't counted, often outweigh it.", "At V, Rh1, Rh2 and Rh3, a coarser mesh of k-points may change the gradient by up to a quarter, or by 0.04 × 10²¹ V/m² where it is small."]}, "run_times": {"this_property": ["r²SCAN single point with electric field gradients (8 atoms, 3,584 k-points): 16 s on 16 vCPUs (AMD EPYC).", "r²SCAN single point with electric field gradients (8 atoms, 1,690 k-points): 32 s on 4 vCPUs (AMD EPYC).", "r²SCAN single point (8 atoms, 810 k-points): 28 s on 4 vCPUs (AMD EPYC).", "Together these used 8.3 vCPU-minutes."]}}